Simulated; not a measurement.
{"formula": "Rb2SiAs2", "space_group": "Ibam", "property": "refractive index and optical absorption", "method": {"name": "r²SCAN+rVV10 by independent particles, moved to HSE06's gap, without excitons, local fields, phonons or spin–orbit coupling", "program": "dft", "known_error": "In our tests on 54 crystals with direct gaps over 1.2 eV, it missed the refractive index measured below the gap by 3% on average, while Abbe numbers were about a quarter too high, and absorption near the edge was often only half the measured."}, "notes": ["The onsets share the error of HSE06's gap. In our tests on 150 semiconductors to which it gave 1 to 4 eV, HSE06 missed the measured gap by 0.3 eV on average, and was up to about 1 eV too narrow in ionic ones.", "Coordinates of k are in the reciprocal axes of the conventional cell.", "The remaining notes are on the crystal's structure and ground state.", "The gap in r²SCAN+rVV10 is typically 20 to 30% too narrow, by our tests."], "structure": {"cell": {"a": 7.221, "b": 13.758, "c": 6.374}, "sites": [["Rb", "8j", 0.1618, 0.3549, 0], ["Si", "4a", 0, 0, 0.25], ["As", "8j", 0.162, 0.0966, 0]], "relaxed_in": "r²SCAN+rVV10", "starting_structure": "a calculated one from the Materials Project"}, "values": {"refractive_index_at_long_wavelengths": 2.45, "electronic_permittivity": 6.01, "refractive_index_at_589_nm": 2.77, "refractive_index_at_589_nm_by_polarisation": {"along a": 2.54, "along b": 2.65, "along c": 3.1}, "birefringence_at_long_wavelengths": 0.368, "birefringence_at_589_nm": 0.564, "abbe_number": null, "onset_of_direct_absorption_at_1_per_μm_eV": 2.26, "onset_above_band_gap_eV": 0.54, "onset_of_direct_absorption_at_10_per_μm_eV": 2.55, "direct_absorption_at_589_nm_per_μm": 0, "efficiency_of_an_ideal_solar_cell_0.5_μm_thick_by_direct_absorption_percent": 12.5}, "ground_state": {"method": "r²SCAN+rVV10", "program": "dft", "energy_above_hull_meV_per_atom": 0, "magnetic_order": "none"}, "notes_on_the_results": {"notes": ["Every transition is moved up by 0.37 eV, which makes the least direct gap 2.18 eV, as in HSE06. The band gap in HSE06 is 1.71 eV, and without phonons nothing is absorbed between the two.", "The transition across r²SCAN+rVV10's least direct gap, at a point near k = (0, 0, 0.56), is weak: its Kane energy 2|p|²/m is 0.01 eV, as a mean over polarisations (0.00 along a, 0.03 along b and 0.00 along c). The first transition at that point whose mean Kane energy is 1 eV or more lies 1.22 eV higher.", "Some polarisation reaches 1 per μm at 2.24 eV, and at 2.47 eV all of them do, a spread of 0.23 eV. By axis, it is first reached at 2.47 eV along a, 2.33 eV along b and 2.24 eV along c.", "Up to 9 eV, the mean ε₂, smoothed, has peaks of 11 at 4.0 eV and 8.4 at 6.0 eV.", "The mean index rises by 0.4178 from 656 to 486 nm, for an Abbe number of 4.3, which doesn't count, since the crystal absorbs at or near those wavelengths.", "Sunlight (AM1.5G) offers 22.1 mA/cm² above the band gap of 1.71 eV, of which a film 500 nm thick on a mirror, with no reflection at its front, absorbs 9.7 by direct transitions. With only the radiative loss of a perfect absorber with that gap, a film's efficiency would be 12.5%. With so indirect a gap a real film also absorbs with a phonon's help, as silicon does, and could be far more efficient."]}, "run_times": {"this_property": ["HSE06 single point with band energies (10 atoms, 48 k-points, bands at 3 k-points): 26 s on 16 vCPUs (AMD EPYC).", "r²SCAN+rVV10 single point with independent-particle optics, 2 runs (10 atoms, 48 k-points): 17 s (1 k-point for the optics, 20 empty bands) and 93 s (56 empty bands) on 4 vCPUs (AMD EPYC).", "Together these used 14 vCPU-minutes."]}}